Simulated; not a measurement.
{"formula": "Li2PtTeO6", "space_group": "Pnn2", "property": "band gap", "method": {"name": "HSE06, without phonons or spin–orbit coupling, but for the values that name the coupling", "program": "dft", "known_error": "We have no test on such crystals, and in our tests on nine compounds of Pd, Pt or Ir without moments, none an oxide, fluoride or chloride, HSE06 missed the measured gap by 0.3 eV on average, either way."}, "notes": ["If this gap lies between the filled and the empty d levels of Pt, excitations within that shell can absorb light far below it.", "The change that spin–orbit coupling makes to the gap is from HSE06 made self-consistent with it.", "Coordinates of k are in the reciprocal axes of the conventional cell."], "structure": {"cell": {"a": 4.81, "b": 5.182, "c": 8.374}, "sites": [["Li", "2a", 0, 0, 0], ["Li", "2b", 0, 0.5, 0.3953], ["Pt", "2a", 0, 0, 0.6024], ["Te", "2b", 0, 0.5, 0.7885], ["O", "4c", 0.2052, 0.3348, 0.6136], ["O", "4c", 0.2116, 0.8199, 0.7758], ["O", "4c", 0.2456, 0.3311, 0.9392]], "relaxed_in": "r²SCAN", "starting_structure": "a calculated one from the Open Quantum Materials Database"}, "values": {"band_gap_eV": 3.49, "gap_type": "direct", "valence_top_at": "zone-boundary point k = (0.5, 0.5, 0.5)", "conduction_bottom_at": "zone-boundary point k = (0.5, 0.5, 0.5)", "least_direct_gap_eV": 3.49, "band_gap_with_spin_orbit_eV": 3.5, "least_direct_gap_with_spin_orbit_eV": 3.5}, "ground_state": {"method": "r²SCAN", "program": "dft", "energy_above_hull_meV_per_atom": 0, "band_gap_eV": 2.19, "band_gap_with_spin_orbit_eV": 2.19, "magnetic_order": "none"}, "run_times": {"this_property": ["HSE06 single point with band energies (20 atoms, 75 k-points, bands at 11 k-points): 81 s on 16 vCPUs (Intel Xeon).", "HSE06 single point (20 atoms, 18 k-points): 12 s on 16 vCPUs (Intel Xeon).", "HSE06+SOC single point (20 atoms, 18 k-points): 75 s on 16 vCPUs (Intel Xeon).", "Together these used 45 vCPU-minutes."]}}